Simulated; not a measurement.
{"what": "The passage of one Pt atom through monolayer 1H-MoS₂ with two S vacancies, one in each face and as close as they can be.", "series": ["Metals through monolayer 1H-MoS₂ with two S vacancies, one in each face and as close as they can be (the metal changes)", "Pt through monolayer 1H-MoS₂ with two S vacancies, one in each face and as close as they can be, under biaxial tension (the strain changes)", "Pt through openings in monolayer 1H-MoS₂ (the opening changes)", "Pt through sheets with two chalcogen vacancies, one in each face and as close as they can be (the sheet changes)"], "method": "Plane-wave PAW DFT in our DFT code, with a smooth cutoff about 570 eV, Gaussian smearing of 0.01 eV, a dipole correction and a search for lower electronic states at each minimum and top. Structures, and every value that names no other method, are from r²SCAN+rVV10 on Γ alone, at its own lattice constant. The values of HSE06+rVV10, rev-vdW-DF2, RPBE are single points at those structures, and not their own minima or saddles. HSE06's rVV10 has our DFT code's own fitted damping. RPBE has no dispersion. Each value under energies includes the change that r²SCAN+rVV10 gave on a Γ-centred 3×3 k-mesh. The periodic cell is neutral, with one guest, and the sheet free-standing, with no substrate, metal film or field. Energies are static, with no zero-point or thermal terms, and with collinear spin and no spin–orbit coupling.", "search": "The learned potential PET-MAD-S 1.6 proposed the structures: it dropped the atom on up to ten spots of each face (or of one, where they're alike) and put it at 16 random places in the sheet, all within 2.4 Å of the defect's middle, and relaxed 8 ways through, of which 1 had its minima relaxed in DFT. The minima and tops given here were then relaxed in r²SCAN+rVV10, with every atom free and the cell fixed, the tops by a climbing elastic band. The atom was also dropped into the widest channel in r²SCAN+rVV10 itself. The path is the lowest over all those hops, which may be joined through copies by symmetry. Hops that looked far lower than the highest weren't climbed. No path was tried on which the atom stays behind in place of one of the sheet's, so a lower route may exist.", "lab_check": "The barriers are unchecked, as we found no measured one for a metal's passage through a known opening. Against related measurements, mostly on supported sheets or bulk crystals, r²SCAN+rVV10 missed two of our marks. Taking a top under the free atom's energy plus 0.3 eV as passable, it gave 4 of 5 reported outcomes (3 of them inferred with DFT's help), but not the only one that was blocked, Au at bilayer silica. For K on graphene it gave a binding 46% (0.46 eV) stronger, and a height just over 7% lower, than those on graphite, against marks of 25% and 7%. It met our marks on 6 bond lengths in graphene's holes (1.2% off on average; 4 are EXAFS fits of N-doped carbon powders) and on adatoms' sites and magnetism (5 of 6 right, but not Co's site).", "known_errors": "The search can miss a lower path or minimum. A second one, with other random starts and twice the effort, moved 5 of 58 random cases' barriers by over 0.1 eV: one down by 0.4 eV (53%), and four up by 8 to 14%. Another learned potential led DFT to a barrier over 0.1 eV lower in 2 of 27 (by 4 to 5%), and to such a deeper minimum in 1 of 28 (by 7% of its binding). Cells about twice as large moved 10 barriers by 0.05 eV on average (1.5% of their mean, but 45% of the smallest), and their binding energies by up to 7%, though the cases that depend most on the k-mesh weren't among them. In 4 cases VASP, on the same structures, differed by up to 0.02 eV in the barrier (at most 8%) and up to 0.13 eV in the binding energy (29% of that one).", "definitions": "A minimum counts if the guest has pulled none of the sheet's atoms from its place and lies within 3.2 Å of the defect's axis, or else only where no other was found. A landing is the lowest such one that an atom dropped from that side relaxed into, which can lie within the sheet, or at which the proposed paths stopped at over 2.1 Å from the middle on that side, if the way from there has the same top. A barrier is the path's top over that landing, so it leaves out the energy to get away again afterwards. The binding energy is the free atom's and the empty sheet's, less that of the deepest minimum that counts, which needn't lie on the path. A height is over the sheet's middle plane, as that lies about the atom. The solid metal is fcc Pt.", "empty_sheet": {"cell": "Mo27S52", "unstrained_lattice_constant_A": 3.172, "faces_are_alike": true, "widest_straight_channel_radius_to_the_nuclei_A": 1.73, "cell_moment_muB": {"r²SCAN+rVV10": 0.0, "HSE06+rVV10": 0.0, "rev-vdW-DF2": 0.0, "RPBE": 0.0}, "highest_filled_and_lowest_empty_level_from_the_upper_vacuum_eV": {"r²SCAN+rVV10": [-6.07, -4.88], "HSE06+rVV10": [-6.38, -4.7]}, "about": "This is the lowest form that was found from starts near the plain cut. One whose atoms have hopped to other sites could be lower.", "largest_move_as_the_opening_relaxed_A": 0.18}, "free_atom_moment_muB": {"r²SCAN+rVV10": 2.0, "HSE06+rVV10": 2.0, "rev-vdW-DF2": 2.0, "RPBE": 2.0}, "energies": {"barrier_from_above_eV": {"r²SCAN+rVV10": 2.71, "HSE06+rVV10": 2.66, "rev-vdW-DF2": 2.74, "RPBE": 3.07}, "binding_energy_eV": {"r²SCAN+rVV10": 5.5, "HSE06+rVV10": 5.37, "rev-vdW-DF2": 5.42, "RPBE": 4.32}, "top_over_the_free_atom_eV": {"r²SCAN+rVV10": -2.79, "HSE06+rVV10": -2.72, "rev-vdW-DF2": -2.68, "RPBE": -1.25}, "deepest_minimum_over_the_solid_metal_eV": {"r²SCAN+rVV10": 0.61}, "top_over_the_solid_metal_eV": {"r²SCAN+rVV10": 3.32}, "deepest_minimum_over_an_adatom_on_the_perfect_sheet_eV": {"r²SCAN+rVV10": -2.38, "HSE06+rVV10": -2.49, "rev-vdW-DF2": -2.34, "RPBE": -2.18}, "top_over_an_adatom_on_the_perfect_sheet_eV": {"r²SCAN+rVV10": 0.32, "HSE06+rVV10": 0.16, "rev-vdW-DF2": 0.4, "RPBE": 0.89}}, "agreement": {"barrier_from_above": "The 4 functionals span 0.41 eV (15% of r²SCAN+rVV10's value), and agree on the sign.", "binding_energy": "The 4 functionals span 1.18 eV (21% of r²SCAN+rVV10's value), and agree on the sign.", "top_over_the_free_atom": "The 4 functionals span 1.54 eV (55% of r²SCAN+rVV10's value), and agree on the sign."}, "rates": {"about": "log₁₀ of the passages a second of an atom at the upper landing, by Arrhenius's law with an assumed, and not calculated, attempt frequency of 10¹³ per second. It leaves out getting away on the far side, and the atom's leaving by easier ways.", "at_100_C": {"r²SCAN+rVV10": -23.6, "HSE06+rVV10": -22.9, "rev-vdW-DF2": -24.0, "RPBE": -28.5, "spread_in_decades": 5.5}, "at_400_C": {"r²SCAN+rVV10": -7.3, "HSE06+rVV10": -6.9, "rev-vdW-DF2": -7.5, "RPBE": -10.0, "spread_in_decades": 3.1}}, "landing_from_above": {"height_A": 1.97, "nearest_neighbours_A": {"Mo": [2.61, 2.61, 2.61]}, "guest_hirshfeld_moment_muB": 0.0, "guest_bader_charge_e": -0.38, "largest_move_of_a_sheet_atom_A": 0.1, "cell_moment_muB": {"r²SCAN+rVV10": 0.0, "HSE06+rVV10": 0.0, "rev-vdW-DF2": 0.0, "RPBE": 0.0}, "highest_filled_and_lowest_empty_level_from_the_upper_vacuum_eV": {"r²SCAN+rVV10": [-5.92, -4.66], "HSE06+rVV10": [-6.22, -4.48]}}, "top_of_the_path": {"height_A": 0.47, "nearest_neighbours_A": {"Mo": [2.31, 2.31, 2.31]}, "guest_hirshfeld_moment_muB": 0.01, "guest_bader_charge_e": -0.78, "largest_move_of_a_sheet_atom_A": 0.63, "cell_moment_muB": {"r²SCAN+rVV10": 0.0, "HSE06+rVV10": 0.0, "rev-vdW-DF2": 0.0, "RPBE": 0.0}, "highest_filled_and_lowest_empty_level_from_the_upper_vacuum_eV": {"r²SCAN+rVV10": [-5.5, -5.13], "HSE06+rVV10": [-5.88, -5.03]}, "energy_of_bending_the_sheet_alone_eV": 4.03}, "path": {"about": "From above to below, in r²SCAN+rVV10, without the finer mesh. Energies count from the landing from above, and the images' include the smearing's entropy.", "steps": [{"minimum_eV": 0.0, "height_A": 1.97, "nearest_neighbours_A": {"Mo": [2.61, 2.61, 2.61]}}, {"hop": "climbed", "top_eV": 2.7, "images_height_A": [1.97, 1.68, 1.1, 0.47, -0.18, -0.86, -1.58, -1.97], "images_eV": [0.0, 0.53, 2.19, 2.7, 2.65, 2.35, 0.83, 0.0], "images_cell_moment_muB": [0.0, 0.0, 0.0, 0.0, 0.0, 2.0, 0.0, 0.0]}, {"minimum_eV": 0.0, "height_A": -1.97, "nearest_neighbours_A": {"Mo": [2.61, 2.61, 2.61]}}], "crosses_this_far_from_the_axis_A": 0.0}, "structures": {"about": "Cartesian positions in Å, from r²SCAN+rVV10, of the guest and of 24 of the sheet's atoms about its way.", "cell": [[14.276, 8.242, 0.0], [-14.276, 8.242, 0.0], [0.0, 0.0, 17.0]], "empty": ["Mo 3.12 -1.80 0.00", "Mo 1.43 0.82 0.00", "S 3.05 0.02 1.55", "S 3.05 0.02 -1.55", "Mo 4.71 0.92 0.00", "Mo -1.43 0.82 0.00", "Mo -3.15 3.62 0.00", "S -1.54 2.63 1.55", "S -1.54 2.63 -1.55", "Mo 0.00 3.60 0.00", "S 1.54 2.63 1.55", "S 1.54 2.63 -1.55", "Mo 3.15 3.62 0.00", "Mo -1.56 -4.54 0.00", "Mo -3.12 -1.80 0.00", "S -1.51 -2.65 1.55", "S -1.51 -2.65 -1.55", "Mo 1.56 -4.54 0.00", "Mo 0.00 -1.65 0.00", "S 1.51 -2.65 1.55", "S 1.51 -2.65 -1.55", "Mo -4.71 0.92 0.00", "S -3.05 0.02 1.55", "S -3.05 0.02 -1.55"], "landing_from_above": ["Pt 0.00 0.00 1.99", "Mo 3.13 -1.81 0.02", "Mo 1.51 0.87 0.04", "S 3.11 0.02 1.57", "S 3.07 0.01 -1.54", "Mo 4.73 0.92 0.00", "Mo -1.51 0.87 0.04", "Mo -3.16 3.64 0.00", "S -1.57 2.68 1.57", "S -1.54 2.66 -1.54", "Mo 0.00 3.62 0.02", "S 1.57 2.68 1.57", "S 1.54 2.66 -1.54", "Mo 3.16 3.64 0.00", "Mo -1.57 -4.56 0.00", "Mo -3.13 -1.81 0.02", "S -1.54 -2.70 1.57", "S -1.53 -2.66 -1.54", "Mo 1.57 -4.56 0.00", "Mo 0.00 -1.74 0.04", "S 1.54 -2.70 1.57", "S 1.53 -2.66 -1.54", "Mo -4.73 0.92 0.00", "S -3.11 0.02 1.57", "S -3.07 0.01 -1.54"], "top_of_the_path": ["Pt 0.00 -0.01 0.50", "Mo 3.13 -1.81 0.03", "Mo 1.95 1.14 0.05", "S 3.29 0.02 1.62", "S 3.23 0.01 -1.58", "Mo 4.85 0.91 0.00", "Mo -1.95 1.14 0.05", "Mo -3.21 3.75 0.00", "S -1.66 2.84 1.62", "S -1.63 2.80 -1.58", "Mo 0.00 3.61 0.03", "S 1.66 2.85 1.63", "S 1.63 2.80 -1.58", "Mo 3.21 3.75 0.00", "Mo -1.65 -4.66 0.00", "Mo -3.13 -1.81 0.03", "S -1.64 -2.86 1.63", "S -1.61 -2.81 -1.58", "Mo 1.64 -4.66 0.00", "Mo 0.00 -2.28 0.06", "S 1.64 -2.86 1.63", "S 1.61 -2.81 -1.58", "Mo -4.85 0.91 0.00", "S -3.29 0.02 1.62", "S -3.23 0.01 -1.58"]}, "run_times": ["relaxation with r²SCAN+rVV10 in our DFT code (3 atoms): 6 s on 8 vCPUs (AMD EPYC).", "starting structures, relaxed by the learned potential PET-MAD-S 1.6 (79 atoms): 47 s on 4 vCPUs (AMD EPYC).", "r²SCAN+rVV10 relaxations in our DFT code, with searches for lower electronic states, 17 runs (79 to 80 atoms): 88 to 267 s each on 16 vCPUs (AMD EPYC).", "a search for resting places and paths, by the learned potential PET-MAD-S 1.6 (80 atoms): 1,101 s on 8 vCPUs (AMD EPYC).", "r²SCAN+rVV10 climbing elastic band in our DFT code, with a search for lower electronic states at its top, 2 runs (80 atoms): 908 to 6,134 s each on 16 vCPUs (AMD EPYC).", "single points in our DFT code, with searches for lower electronic states, by r²SCAN+rVV10, rev-vdW-DF2, RPBE, 4 runs (1 to 80 atoms): 229 to 1,956 s each on 16 vCPUs (AMD EPYC, Intel Xeon).", "HSE06+rVV10 single point in our DFT code, started from r²SCAN+rVV10's, with searches for lower electronic states, 4 runs (1 to 80 atoms): 39 to 95 s each on one H200.", "single points in our DFT code, with searches for lower electronic states, by r²SCAN+rVV10 (79 atoms): 538 s on 16 vCPUs (AMD EPYC).", "r²SCAN+rVV10 relaxation of the solid metal in our DFT code (1 atoms): 10 s on 8 vCPUs (AMD EPYC)."]}